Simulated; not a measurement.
{"reaction": "SeH2 + H2O → SeH(OH) + H2", "what": "Exchange of H in selenium dihydride with H2O, in the gas", "ligands": {"OH": "hydroxo"}, "about": "Each species is calculated as one uncharged molecule in vacuum, in its lowest form found, whatever its form in a real solid, liquid or vapour. Molecules are chosen to fill series, and some have never been made.", "series": ["Exchange of H in MH2 with H2O, in the gas", "Exchange of X in SeX2 with H2O, in the gas"], "method": {"program": "The DFT code, in Gaussian basis sets, with all electrons and scalar relativity (X2C).", "structures": "Shapes, conformers and spins were searched with the learned potential OrbMol-v2. The lowest few of each spin were then relaxed in PBE0-D3(BJ), which also gave the harmonic vibrations. That used x2c-TZVPPall on C and H, and the energies' basis on other atoms.", "energies": "Single points on those structures, each with a search for lower electronic states, in x2c-TZVPPall (quadruple zeta from K on) with added diffuse functions, and with no counterpoise correction. Open shells are unrestricted, and so is a singlet where that lowers it. Each species has the spin that is lowest in ωB97M-V, which is the main method. ωB97M(2) is a double hybrid.", "CCSD(T)": "On restricted Hartree–Fock orbitals, in x2c-TZVPPall, plus MP2's change on going to x2c-QZVPPall with added diffuse functions. Hf to Hg instead have cc-pwCVTZ-PP and cc-pwCVQZ-PP, with core potentials. The valence is correlated, with any shells just under it, and the rest is frozen. It isn't extrapolated to a complete basis.", "thermal_terms": "An ideal gas at 1 bar, of rigid rotors with PBE0-D3(BJ)'s unscaled harmonic vibrations. The entropy of modes under about 100 cm⁻¹ is damped by Grimme's formula. Only one conformer counts, so entropies and free energies of floppy molecules are rough. All the methods share these terms, and the spin–orbit shift.", "charges_and_bond_orders": "Intrinsic charges and spin populations come from the DFT code's own form of intrinsic atomic orbitals, and bond orders are Wiberg–Mayer indices in similar orbitals.", "spin_orbit_coupling": "Only degenerate radicals' first-order lowering is counted, from their PBE0 orbitals, or for a free atom from the DFT code's built-in PBE atom."}, "check_against_measurements": "This reaction counts as unchecked, as the check had too few cases like it. On 30 measured exchange enthalpies (nearly all the mean, per ligand, of replacing all of a centre's halides, methyls or hydrides with HF or water), ωB97M-V is off by a mean of 5 kJ/mol (11%), and passes the marks that were set beforehand.", "check_of_the_search": "Of 139 random reactions that were searched again, with 2.5 times the effort and other random starts, 0 of 263 species and 2 of 32 saddles came out over 4 kJ/mol lower. The largest fall in a barrier was 41 kJ/mol (13%). The reaction enthalpies moved by a mean of 0.1 kJ/mol (0.04%). That leaves out 1 whose repeat hadn't ended.", "products_less_reactants": {"enthalpy_at_298_K_kJ_per_mol": {"ωB97M-V": 128.0, "PBE0-D3(BJ)": 131.9, "r²SCAN-D4": 125.2, "ωB97M(2)": 128.4, "CCSD(T)": 133.5}, "agreement": "The 5 values agree on its sign. They span 8 kJ/mol, or 6% of ωB97M-V's.", "its_parts_kJ_per_mol": {"ωB97M-V electronic energy": 138.2, "spin–orbit shift": 0.0, "PBE0-D3(BJ) zero-point energy": -10.1, "heating to 298 K": 0.0}, "PBE0-D3(BJ)_entropy_at_298_K_J_per_mol_K": -14, "ωB97M-V_Gibbs_energy_at_1_bar_kJ_per_mol": {"298 K": 132, "500 K": 135, "700 K": 136}, "D3(BJ)_dispersion's_part_of_PBE0's_value_kJ_per_mol": -1.2}, "barrier": {"path": "One step, in the reactant's spin, in which one molecule of the co-reactant binds to the centre, and passes a hydrogen to the leaving ligand's donor atom. No other mechanism was searched, and one may be faster. Any complex of the two reactants isn't calculated here. Where a Lewis acid meets a base such as NH3 or H2O, the barrier from their complex can be higher by 100 kJ/mol or more.", "search": "It's the lowest found in 16 tries with the learned potential OrbMol-v2, refined in PBE0-D3(BJ). It was followed downhill to both sides in PBE0-D3(BJ) too.", "check_against_measurements": "This kind of step is unchecked, as the check had no such case. A check on 9 measured activation energies (of β-hydride elimination from alkyls of B, Al and Ga, and of the decay of SiH4, Si2H6 and GeH4) missed its marks, as only 5 gave a saddle in PBE0. With ωB97M-V added for such saddles, 9 of the same cases give one, and ωB97M-V is off by a mean of 10 kJ/mol (6.3%), and most on Si2H6, whose saddle lies under its products. Its changes between like molecules are 83% off, and too few are clear for a verdict.", "from_the_separate_reactants_to_the_saddle_without_tunnelling": {"enthalpy_at_298_K_kJ_per_mol": {"ωB97M-V": 367.7, "PBE0-D3(BJ)": 354.6, "r²SCAN-D4": 344.6, "ωB97M(2)": 373.8, "CCSD(T)": 379.0}, "agreement": "The 5 values agree on its sign. They span 34 kJ/mol, or 9% of ωB97M-V's.", "its_parts_kJ_per_mol": {"ωB97M-V electronic energy": 380.2, "spin–orbit shift": 0.0, "PBE0-D3(BJ) zero-point energy": -5.8, "heating to 298 K": -6.7}, "PBE0-D3(BJ)_entropy_at_298_K_J_per_mol_K": -128, "ωB97M-V_Gibbs_energy_at_1_bar_kJ_per_mol": {"298 K": 406, "500 K": 432, "700 K": 457}, "D3(BJ)_dispersion's_part_of_PBE0's_value_kJ_per_mol": -4.3}, "saddle_in_PBE0-D3(BJ)": {"imaginary_wavenumber_cm⁻¹": 1865, "breaking": [{"bond": "O–H", "length_Å": 1.326, "order": 0.31}, {"bond": "Se–H", "length_Å": 2.007, "order": 0.26}], "forming": [{"bond": "H–H", "length_Å": 0.926, "order": 0.53}, {"bond": "Se–O", "length_Å": 2.079, "order": 0.59}], "moving_hydrogen's_intrinsic_charge_e": 0.2, "centre's_intrinsic_charge_e": 0.22, "atoms_Å": "Se 0.000 0.000 0.000; H -1.423 -0.239 -1.395; H -0.246 1.184 -0.862; O -1.129 -1.740 0.130; H -1.559 -0.997 -0.881; H -1.705 -1.663 0.901"}}, "rates": {"method": "Transition-state theory for this one path, with no tunnelling or recrossing, for a free precursor molecule in 100 Pa of the co-reactant. It's capped where the step or its reverse would outrun the collisions of hard spheres 5 Å across. Where the two bind by over about 90 kJ/mol, most of the precursor can be held as their complex, and reacts more slowly than this. It's the forward rate alone, in the high-pressure limit, so a small molecule at a reactor's pressure can be far slower, and a surface far faster. The rates aren't checked against measurements, and an error of 10 kJ/mol changes one 8-fold at 300 °C. The methods share their entropies, whose error can be tenfold too, and isn't in the spread.", "200 °C": {"log10_of_the_rate_per_s": {"ωB97M-V": -37.3, "PBE0-D3(BJ)": -35.9, "r²SCAN-D4": -34.8, "ωB97M(2)": -38.0, "CCSD(T)": -38.6}, "spread_across_methods_in_powers_of_ten": 3.8, "in_ωB97M-V": {"set_by": "the saddle", "ΔH_kJ_per_mol": 368, "log10_of_the_prefactor_of_exp(−ΔH/RT)_per_s": 3.3}}, "300 °C": {"log10_of_the_rate_per_s": {"ωB97M-V": -30.1, "PBE0-D3(BJ)": -29.0, "r²SCAN-D4": -28.0, "ωB97M(2)": -30.7, "CCSD(T)": -31.2}, "spread_across_methods_in_powers_of_ten": 3.1, "in_ωB97M-V": {"set_by": "the saddle", "ΔH_kJ_per_mol": 368, "log10_of_the_prefactor_of_exp(−ΔH/RT)_per_s": 3.4}}, "400 °C": {"log10_of_the_rate_per_s": {"ωB97M-V": -25.1, "PBE0-D3(BJ)": -24.1, "r²SCAN-D4": -23.3, "ωB97M(2)": -25.6, "CCSD(T)": -26.0}, "spread_across_methods_in_powers_of_ten": 2.7, "in_ωB97M-V": {"set_by": "the saddle", "ΔH_kJ_per_mol": 369, "log10_of_the_prefactor_of_exp(−ΔH/RT)_per_s": 3.6}}}, "species": [{"species": "SeH2", "name": "selenium dihydride", "formula": "H2Se", "spin": "singlet", "starts_relaxed": {"by the learned potential": 8, "by DFT, until clearly higher": 3}, "in_PBE0-D3(BJ)": {"bonds_to_the_centre": [{"ligand": "H", "count": 2, "distances_Å": {"Se–H": 1.464}, "bond_order": 0.99, "relaxed_force_constant_N_per_m": 351, "ligand's_intrinsic_charge_e": 0.09}], "angles_degrees": {"H–Se–H": [91]}, "centre's_charge_e": {"intrinsic": -0.17, "Bader": 0.18}, "dipole_moment_D": 0.64, "highest_filled_level_eV": -7.11, "orbital_gap_eV": 6.62, "zero_point_energy_kJ_per_mol": 35.6, "entropy_at_298_K_J_per_mol_K": 219, "strongest_harmonic_infrared_bands_[cm⁻¹,km/mol]": [[1059, 2], [2441, 8], [2455, 7]], "atoms_Å": "Se 0.000 0.000 0.000; H -1.178 -0.353 -0.796; H -0.634 1.249 0.429"}}, {"species": "H2O", "name": "water", "formula": "H2O", "smiles": "O", "spin": "singlet"}, {"species": "SeH(OH)", "name": "hydrido(hydroxo)selenium", "formula": "H2OSe", "spin": "singlet", "starts_relaxed": {"by the learned potential": 24, "by DFT, until clearly higher": 3}, "in_PBE0-D3(BJ)": {"bonds_to_the_centre": [{"ligand": "H", "count": 1, "distances_Å": {"Se–H": 1.475}, "bond_order": 0.96, "relaxed_force_constant_N_per_m": 328, "ligand's_intrinsic_charge_e": 0.06}, {"ligand": "OH", "count": 1, "distances_Å": {"Se–O": 1.8}, "bond_order": 0.9, "relaxed_force_constant_N_per_m": 358, "ligand's_intrinsic_charge_e": -0.33}], "angles_degrees": {"H–Se–O": [97]}, "centre's_charge_e": {"intrinsic": 0.27, "Bader": 0.58}, "dipole_moment_D": 1.47, "highest_filled_level_eV": -6.9, "orbital_gap_eV": 5.49, "zero_point_energy_kJ_per_mol": 55.8, "entropy_at_298_K_J_per_mol_K": 263, "strongest_harmonic_infrared_bands_[cm⁻¹,km/mol]": [[427, 70], [670, 49], [1129, 46], [2370, 30], [3870, 91]], "atoms_Å": "Se 0.000 0.000 0.000; H -1.416 0.005 0.414; O 0.697 -0.308 1.631; H 0.853 0.552 2.030"}}, {"species": "H2", "name": "hydrogen", "formula": "H2", "smiles": "[H][H]", "spin": "singlet"}], "run_times": ["search over shapes, conformers and spins, with the learned potential OrbMol-v2, 4 runs (2 to 4 atoms): 10 to 20 s each on 4 vCPUs (AMD EPYC, Intel Xeon).", "PBE0-D3(BJ) relaxations and vibrations, in the DFT code, 4 runs (2 to 4 atoms): 3 to 67 s each on 4 vCPUs (AMD EPYC).", "single points in four functionals, with PBE0's charges and bond orders, in the DFT code, 5 runs (2 to 6 atoms): 9 to 62 s each on 4 vCPUs (AMD EPYC).", "CCSD(T) in a triple-zeta basis, and MP2 in a quadruple-zeta one, in the DFT code, 4 runs (2 to 4 atoms): 3 to 9 s each on 4 vCPUs (AMD EPYC).", "search for the saddle point, with the learned potential OrbMol-v2 (6 atoms): 70 s on 4 vCPUs (Intel Xeon).", "PBE0-D3(BJ) saddle search and vibrations, in the DFT code (6 atoms): 135 s on 4 vCPUs (AMD EPYC).", "CCSD(T) in a triple-zeta basis, and MP2 in a quadruple-zeta one, in the DFT code (6 atoms): 12 s on 8 vCPUs (Intel Xeon)."]}